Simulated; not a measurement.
{"material": "amorphous C₄₃B₃₈Si₁₉ at 2.527 g/cm³", "nominal_atomic_percent": {"B": 38.0, "C": 43.0, "Si": 19.0}, "how_its_cells_were_made": "Learned potentials (NEPs) cooled 6 melts of about 100 atoms (starting temperature 3200 to 3600 K) at 7 to 30 K/ps, at the stated density. Of several coolings of each, the amorphous one of lowest energy was annealed by the learned potential PET-MAD. The amorphous ones were 6 from the NEP fitted to PBEsol. VASP, in r²SCAN+rVV10 without spin, then relaxed each glass's atoms at 0 K. Springs hindered gas molecules from forming while it was hot. The density is an input. So fast a quench leaves far more dangling bonds than a real film has, and the composition may really crystallise or unmix.", "cell": "Number 4 of 6. One cell's values scatter about the glass's.", "atoms_in_the_cell": {"B": 38, "C": 43, "Si": 19}, "structure": {"method": "A learned potential's quench, last relaxed in r²SCAN+rVV10 by our DFT code.", "cubic_cell_side_angstrom": 9.865, "positions_angstrom": {"B": [[3.64, 9.41, 5.7], [6.39, 4.62, 6.15], [6.26, 6.23, 1.94], [4.67, 3.33, 9.08], [2.99, 3.75, 3.96], [3.79, 2.33, 1.67], [5.24, 8.72, 5.77], [8.84, 5.36, 1.83], [8.97, 8.32, 5.0], [2.44, 6.3, 3.24], [5.1, 4.22, 3.14], [6.31, 4.69, 0.81], [2.58, 5.74, 8.48], [0.84, 1.63, 2.48], [6.51, 3.19, 4.62], [9.55, 2.26, 0.95], [3.72, 8.27, 4.52], [3.14, 1.62, 7.59], [5.5, 1.38, 7.86], [0.04, 0.11, 2.92], [1.83, 8.34, 8.12], [8.9, 3.52, 3.22], [0.42, 8.82, 7.42], [6.1, 1.05, 6.15], [3.96, 4.9, 0.84], [0.48, 5.08, 4.11], [0.52, 7.11, 7.91], [4.98, 1.8, 3.9], [2.55, 3.12, 9.21], [5.87, 8.65, 9.37], [4.79, 9.86, 7.02], [1.05, 4.34, 2.08], [4.35, 2.92, 6.19], [6.3, 0.55, 9.45], [0.6, 6.94, 1.37], [8.06, 0.54, 7.64], [5.37, 0.3, 1.77], [2.7, 7.38, 0.57]], "C": [[0.58, 5.3, 5.63], [7.65, 0.79, 6.11], [3.61, 3.39, 0.48], [5.39, 5.66, 6.78], [2.18, 1.64, 8.8], [4.88, 9.73, 8.66], [7.91, 2.63, 4.06], [4.13, 2.88, 3.12], [3.05, 0.66, 6.39], [8.71, 9.21, 3.55], [5.46, 2.22, 5.32], [3.23, 3.82, 5.53], [7.74, 3.98, 6.74], [6.51, 7.4, 8.65], [5.82, 0.6, 3.24], [0.2, 3.03, 2.28], [2.07, 8.61, 9.64], [6.01, 4.74, 4.45], [6.62, 7.38, 2.89], [6.43, 9.39, 0.81], [4.42, 2.56, 7.74], [1.4, 0.62, 3.56], [5.15, 5.11, 1.87], [0.42, 5.38, 1.11], [9.32, 6.04, 8.31], [0.51, 2.21, 6.33], [0.03, 0.78, 1.4], [3.12, 6.79, 4.59], [0.46, 8.63, 5.75], [9.31, 2.95, 9.35], [8.89, 5.14, 3.39], [7.51, 5.62, 1.07], [9.18, 7.83, 0.84], [1.94, 4.31, 8.34], [6.01, 4.16, 9.28], [2.08, 7.37, 2.1], [3.55, 6.11, 9.73], [1.91, 4.76, 3.27], [9.38, 0.0, 8.25], [6.97, 1.47, 8.47], [3.8, 0.66, 1.51], [2.08, 6.9, 7.59], [7.98, 7.05, 5.61]], "Si": [[8.57, 2.49, 5.85], [7.41, 6.09, 4.09], [8.1, 6.76, 9.53], [0.4, 1.68, 8.18], [8.86, 5.6, 6.56], [7.59, 0.75, 4.13], [5.53, 8.67, 3.79], [1.33, 0.53, 5.48], [1.58, 3.91, 6.46], [2.75, 9.3, 2.81], [7.84, 8.53, 1.98], [3.19, 0.21, 9.66], [4.18, 5.44, 5.39], [0.3, 4.64, 9.25], [7.54, 3.25, 8.55], [0.21, 9.3, 0.1], [5.26, 5.91, 8.64], [6.39, 7.35, 6.67], [1.59, 6.95, 5.8]]}}, "density": {"method": "It's an input.", "g_per_cm3": 2.53}, "pressure": {"method": "The static pressure at that density, in r²SCAN+rVV10 by our DFT code.", "known_error": "It was within 1.5 GPa of VASP's in 19 films. It depends on the quench, and isn't a prediction of a deposited film's stress.", "gpa": -7.9}, "thermal_conductivity": {"method": "Calculated by the harmonic theory of Allen and Feldman, in r²SCAN+rVV10 without spin, by our plane-wave PAW DFT code. That relaxed the cell's atoms again at its volume, to 0.003 eV/Å, and found its force constants by perturbation theory, at 500 eV and the k-point (¼, ¼, ¼). They were interpolated to 4×4×4 wavevectors, with the long-ranged forces of the Born charges. A mode's diffusivity sums its couplings to the others by the heat flux, and we gave that sum's delta function a Gaussian's standard deviation of 2.1 meV, which is four spacings of the lower half of the modes. The modes have Bose–Einstein statistics, and the structure is frozen at every temperature. Anharmonicity, the long free paths of sound waves, any electrons' heat and a film's interfaces are left out.", "known_error": "It failed its check, and can read far too low. For 17 films of silicon nitride, silicon and carbon at room temperature, it gave a median 0.7 of the measured value, and 0.4 to 1.0 for eight in ten. It told them apart no better than one constant does. Hydrogenated silicon came out at a third of the measured value, and a bulk diamond-like carbon at under a tenth. Three carbon films read 0.8 to 1.5 at room temperature, and 0.4 to 0.9 at 100 K.", "cautions": ["Some of these results are doubtful; see the notes after them."], "at_300_k_w_per_m_k": 1.53, "along_x_y_and_z_at_300_k_w_per_m_k": [1.41, 1.5, 1.68], "by_temperature_w_per_m_k": {"100 K": 0.511, "150 K": 0.86, "200 K": 1.14, "250 K": 1.36, "300 K": 1.53, "400 K": 1.76, "500 K": 1.89, "600 K": 1.98}, "notes_on_the_results": {"cautions": ["In this cell, halving or doubling the Gaussian changes the value at 300 K by 12%.", "In this cell, halving or doubling the Gaussian changes the value at 100 K by 31%."]}}, "dielectric_response": {"method": "Perturbation theory in r²SCAN+rVV10 by our DFT code, on a shifted 2×2×2 mesh, with the ions' part from the harmonic modes at Γ. One soft mode can dominate that part in a cell.", "known_error": "These weren't checked against measurements, and defect levels in a quenched cell's gap can inflate them. In 16 cells the electronic constant was a median 7% above that of a method in VASP, and the static one 11%.", "electronic_dielectric_constant": 8.62, "static_dielectric_constant": 12.8, "mean_born_charges_e": {"B": 1.4, "C": -2.45, "Si": 2.75}}, "run_times": ["r²SCAN+rVV10 relaxation, perturbation theory with a field and Allen–Feldman sums in our DFT code (100 atoms): 379 s on 16 vCPUs (AMD EPYC)."]}